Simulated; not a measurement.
{"formula": "V7Ge", "space_group": "Pm-3", "property": "surface energy and work function", "of": {"face": "(1 1 1)", "terminations": ["3 V, with Ge at 0.67 Å beneath it as cut", "V, with 3 V at 0.70 Å beneath it as cut"]}, "method": {"name": "r²SCAN on a slab", "program": "dft", "known_error": "In our r²SCAN tests, work functions were 0.2 eV too low on average and up to 0.7 (37 faces of 16 crystals), and five elements' mean surface energies within 21% of measurement; compounds' are untested."}, "notes": ["The surface stress is rough: in our test on one face of a metal, it went from 0.8 to 1.9 N/m with the mesh and the thickness.", "The cut breaks 54.0 V–V (2.43 to 2.90 Å) and 15.4 V–Ge (2.66 Å) bonds per nm², for the two new faces together.", "The slab's two sides differ, so its energy and stress are their means, and any pair of numbers is in the order of the terminations.", "The slab is bare and stoichiometric. A learned potential (PET-OMat) chose its cut and starting positions, from which r²SCAN relaxed it, with its middle held. A reconstruction may have been missed, and no other thickness was tried."], "structure": {"cell": {"a": 4.74}, "sites": [["V", "1a", 0, 0, 0], ["V", "6f", 0.2441, 0, 0.5], ["Ge", "1b", 0.5, 0.5, 0.5]], "relaxed_in": "r²SCAN", "starting_structure": "a calculated one, made by putting other elements into a structure from the Materials Project or the Crystallography Open Database and relaxing it with the learned potential PET-OMat", "slab": {"atoms": 32, "thickness_A": 10.9, "surface_cell": {"a": 6.7, "b": 6.7, "gamma": 60.0}}}, "values": {"mean_surface_energy_J_per_m2": 2.72, "work_function_eV": [3.83, 3.69], "mean_tensile_surface_stress_averaged_over_directions_N_per_m": 1.6, "outer_atoms_move_out_from_slab_middle_A": [{"V": -0.15}, {"V": -0.3}]}, "ground_state": {"method": "r²SCAN", "program": "dft", "energy_above_hull_meV_per_atom": 0, "magnetic_order": "none"}, "notes_on_the_results": {"notes": ["Another cut of this face gives 2.71 J/m²."]}, "run_times": {"this_property": ["The learned potential PET-OMat, first guess at the structure, which DFT may not use (8 atoms): 8 s on 4 vCPUs (Intel Xeon).", "The learned potential PET-OMat, screening and relaxations of candidate slabs, 3 runs (at most 112 atoms): from 63 s (1 face) to 3.6 min (9 faces) on 16 vCPUs (AMD EPYC), summing to 5.8 min.", "r²SCAN relaxation in a fixed cell, 2 runs (cell with vacuum, 6 steps): 1.8 min (24 atoms, 64 k-points) and 3.0 min (32 atoms, 36 k-points) on 4 vCPUs (Intel Xeon 6975P-C).", "r²SCAN single point, 2 runs (cell with vacuum): 29 s (24 atoms, 144 k-points) and 30 s (32 atoms, 81 k-points) on 16 vCPUs (AMD EPYC).", "r²SCAN single point, 2 runs (8 atoms): 28 s (2,016 k-points) and 66 s (1,944 k-points) on 4 vCPUs.", "r²SCAN relaxation in a fixed cell, 4 runs (cell with vacuum): from 83 s (32 atoms, 48 k-points, 8 steps) to 2.6 min (32 atoms, 48 k-points, 12 steps) on 16 vCPUs (AMD EPYC), summing to 8.6 min.", "r²SCAN single point, 6 runs: from 30 s (16 atoms, 1,200 k-points) to 1.9 min (64 atoms, 60 k-points, cell with vacuum) on 16 vCPUs (AMD EPYC), summing to 7.6 min.", "r²SCAN single point (8 atoms, 2,160 k-points): 61 s on 4 vCPUs (AMD EPYC).", "Together these used 6.6 vCPU-hours.", "These runs were for 6 cuts of its faces together."]}}